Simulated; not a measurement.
{"material": "amorphous Hf₂Si₂O₅N₂", "defect": "Ni in place of Si", "method": "These results are calculated by density functional theory, in the hybrid HSE06 unless a key names another functional. The film is modelled by 6 periodic cells, with no surface, which were chosen from 12 for a low energy, a wide gap and few dangling bonds. First the learned potential PET-MAD-S 1.6 quenched them from the melt at about 70 K/ps, with springs to keep hot anions from pairing. r²SCAN then aged each by keeping whichever of over 100 local disturbances lowered it, and r²SCAN+rVV10 relaxed it to zero stress. Plain r²SCAN then relaxed its atoms once more. Each site is a random Si atom of a cell. The film only relaxes about the defect, and isn't melted or annealed with it, so an impurity that was there during growth may be bonded otherwise. Our plane-wave PAW DFT code relaxed each charge at fixed volume and spin, first in r²SCAN (500 eV) from distorted starts and from the neighbouring charges' structures, and then in HSE06 (450 eV) from the best of those, and at some sites also from the bond that two holes make in the cell with nothing added, at Γ. Spin–orbit coupling and zero-point motion are left out. Charged cells have Kumagai and Oba's correction, and vertical levels that of Gake et al., both in our own code, with the film's dielectric constants from perturbation theory in r²SCAN, at Γ in one to three of its cells. A carrier that is trapped away from the defect gets a point charge of its own, even in a neutral cell. Where such a neutral has one pair and no spin, the defect's point charge is shifted by the dipole of the ions' moves. With a distant carrier the correction is rough, and can be off by more than the error stated below.", "known_error": "In our tests, mostly on vacancies, H and main-group guests in oxides and nitrides, a site's thermodynamic level in HSE06 moved by 0.05 eV in VASP at the same structures (root mean square), by 0.2 in a cell four times as large, and by 0.2 with 60% more starts, which moved a mean of six sites by 0.1. Most hardly moved, and a few by 1 eV or more. Those starts moved HSE06's vertical levels by 0.4 eV, and formation energies in both HSE06 and r²SCAN by 0.2, apart from two sites in Si₃N₄. Where we compared them, HSE06's gaps of such cells lay from about 1.5 eV under measured ones (SiO₂ and AlN) to about 1 over (Nb₂O₅), so whether a level near an edge is in a real film's gap isn't settled.", "check_against_measurements": "We found no measured level of an identified defect in an amorphous nitride. In HSE06, eleven vertical levels in amorphous oxides were 0.9 eV from measured absorption, photoemission and detrapping energies (root mean square), which misses our bar of 0.6, though an absorption also has the attraction that these leave out. The error in a change was 1.2 eV, against 2.1 for predicting none. HSE06's thermodynamic levels in two silicate glasses failed against redox potentials in melts: under 80% of pairs were in order, and changes were worse than predicting none. A melt compensates each charge and these cells don't, and the errors follow the defect's charge, by about 1 eV for each unit.", "definitions": "A level is the Fermi level at which two relaxed charges are equal in energy, whatever barrier lies between them. A vertical level keeps the atoms of its first charge, and has no attraction between electron and hole. Each method's edges are its own highest filled and lowest empty levels of the same cell with nothing added. They can be tail states, and they and the film's own traps can lie on the miscoordinated atoms that a fast quench leaves. U is the level at which a charge gains an electron less that at which it loses one. It is given only at sites where every carrier is on or beside the defect, and the spin on the Ni changes in both steps with no bond between anions made or broken, so its mean needn't be the difference of the mean levels. A carrier counts as spread if under about half of it lies in a sphere of 15 atoms' volume. So small a cell can't hold a shallow, hydrogen-like state. A state with no unpaired electron is spin-restricted. Some vertical levels' final states were also tried with two unpaired electrons, of parallel or opposed spins, and the lowest that is on or beside the defect counts. Each method has its own state of each charge, which is the lowest that it found before any correction, except that one with a spread carrier has to be 0.7 eV lower to count, and one with a carrier trapped elsewhere 0.5 eV. Charges that weren't tried can be lower, as the film itself can trap further carriers. A bond is any contact within 0.45 Å of the covalent radii's sum that no third atom bridges at over 80°. But two cations, or two anions, that have two N or O neighbours in common count as bonded only if they share a filled orbital near the gap. Formation energies have the Fermi level at the method's own valence edge, and exchange atoms with fcc Ni and Si. They leave out what the glass itself gained, where undoing the defect shows a gain. If the Ni held all the change, its formal valence would be the charge plus 4. An atom's spin or share is that in its Voronoi cell. Where a state lists contacts between the film's cations, two that have an N or O neighbour in common appear only if they share a filled orbital near the gap. A real bond can be missing from that list.", "charges_tried": ["+1", "0", "−1", "−2", "−3"], "site": "5 of 6", "place_angstrom": [7.07, 9.29, 11.37], "bonds_of_the_Si_that_was_there_in_r2scan": "O at 1.62, O at 1.69, N at 1.71, N at 1.71 Å", "the_host_cells_atoms_by_number_of_bonds_in_r2scan": {"Hf": {"4": 2, "5": 2, "6": 10, "7": 6}, "N": {"3": 11, "4": 8, "5": 1}, "O": {"2": 23, "3": 24, "4": 3}, "Si": {"4": 20}}, "structure_before_relaxing_made_from_the_r2scan_host": {"lattice_angstrom": [[10.618, -0.481, -0.106], [-0.513, 11.614, -0.284], [-0.089, -0.256, 11.61]], "positions_angstrom": {"Hf1": [6.09, 10.87, 4.7], "Hf2": [5.88, 0.7, 11.68], "Hf3": [9.76, 3.67, 6.21], "Hf4": [1.76, 4.45, 9.17], "Hf5": [2.47, 8.96, 8.69], "Hf6": [9.91, 1.91, 2.24], "Hf7": [1.46, 0.13, 4.27], "Hf8": [2.86, 9.08, 4.97], "Hf9": [1.27, 7.53, 0.09], "Hf10": [4.61, 1.4, 3.72], "Hf11": [6.99, 8.47, 8.68], "Hf12": [1.08, 6.0, 3.4], "Hf13": [9.9, 6.25, 8.95], "Hf14": [1.81, 0.58, 9.73], "Hf15": [5.32, -0.4, 8.41], "Hf16": [8.43, -0.03, 9.3], "Hf17": [5.89, 6.72, 4.88], "Hf18": [1.42, 6.44, 6.51], "Hf19": [10.07, 9.62, 10.82], "Hf20": [10.38, 9.17, 7.0], "N21": [6.14, 7.63, 6.65], "N22": [10.36, 0.13, 10.39], "N23": [6.43, 0.44, 9.86], "N24": [4.68, 5.22, 5.79], "N25": [2.71, 1.22, 2.49], "N26": [1.7, 9.86, 3.48], "N27": [3.56, 3.17, 3.98], "N28": [1.33, 4.07, 2.5], "N29": [8.08, 9.82, 10.1], "N30": [0.23, 5.09, 7.69], "N31": [3.77, 3.9, 9.77], "N32": [4.62, 10.05, 6.0], "N33": [8.84, 2.13, 9.4], "N34": [4.44, 7.88, 3.98], "N35": [3.41, 7.6, 6.94], "N36": [6.13, 10.68, 0.53], "N37": [3.26, 1.52, 11.28], "N38": [-0.24, 3.24, 0.46], "N39": [10.15, 5.33, 4.83], "N40": [0.63, 1.97, 3.83], "O41": [10.26, 7.29, 3.1], "O42": [2.8, 5.41, 7.72], "O43": [8.35, 2.83, 2.98], "O44": [2.47, 7.1, 2.05], "O45": [5.02, 6.34, 1.87], "O46": [7.47, 2.22, 0.49], "O47": [5.77, 5.27, 11.04], "O48": [8.82, 7.84, 8.15], "O49": [6.4, 3.51, 9.19], "O50": [4.63, 1.17, 7.47], "O51": [4.69, 9.06, 8.51], "O52": [9.15, 0.14, 1.98], "O53": [9.87, 9.94, 2.9], "O54": [4.3, 8.8, 1.39], "O55": [5.83, 2.0, 2.27], "O56": [2.04, 4.97, 5.07], "O57": [7.78, 6.66, 4.2], "O58": [4.47, 3.91, 0.88], "O59": [8.12, 3.71, 7.21], "O60": [2.02, 1.0, 7.81], "O61": [5.23, 5.86, 8.55], "O62": [1.74, 7.43, 4.76], "O63": [2.45, 8.1, 10.43], "O64": [8.56, 4.93, 9.47], "O65": [5.99, 1.1, 5.02], "O66": [6.79, 4.5, 1.77], "O67": [2.13, 4.4, -0.09], "O68": [7.2, 9.95, 3.24], "O69": [10.13, 1.73, 6.39], "O70": [0.36, 5.96, 1.21], "O71": [8.37, 9.26, 0.91], "O72": [1.72, 9.71, 6.63], "O73": [3.01, 10.9, 9.09], "O74": [3.08, 0.7, 5.34], "O75": [7.27, -1.31, 8.09], "O76": [9.26, 10.97, 7.5], "O77": [0.87, 5.91, 10.16], "O78": [10.39, 10.8, 5.43], "O79": [0.55, 10.12, 9.12], "O80": [3.05, 3.07, 6.58], "O81": [-0.44, 8.03, 10.62], "O82": [4.67, 10.92, 3.02], "O83": [0.99, 2.65, 9.65], "O84": [9.69, 7.99, 5.55], "O85": [0.76, 7.8, 7.92], "O86": [1.76, -0.21, 0.22], "O87": [0.51, 9.14, 1.12], "O88": [6.41, 8.04, 10.59], "O89": [8.33, -0.1, 5.69], "O90": [3.76, 11.34, 0.65], "Si91": [7.13, 2.93, 1.91], "Si92": [9.35, 6.81, 4.5], "Si93": [3.2, 1.47, 6.83], "Si94": [5.55, 5.13, 0.95], "Si95": [10.17, 1.83, 10.39], "Si96": [4.04, 7.54, 2.38], "Si97": [8.38, 10.25, 2.23], "Si98": [0.35, 9.21, 2.73], "Si99": [4.81, 8.63, 6.88], "Si100": [9.75, 0.18, 6.35], "Si101": [8.0, 3.52, 8.86], "Si102": [0.84, 4.42, 0.93], "Si103": [4.27, 6.06, 7.24], "Si104": [4.78, 10.32, 1.49], "Si105": [3.4, 3.22, 11.27], "Si106": [2.08, 2.71, 3.21], "Si107": [3.43, 4.12, 5.36], "Si108": [5.3, 4.61, 9.61], "Si109": [2.92, 0.67, 0.92], "Ni110": [7.07, 9.29, 11.37]}}, "gap_in_hse06_ev": 4.62, "gap_in_r2scan_ev": 3.65, "levels": [{"charges": "+1/0", "above_valence_edge_in_hse06_ev": 1.73, "below_conduction_edge_in_hse06_ev": 2.89, "above_valence_edge_in_r2scan_ev": 0.97, "notes_on_hse06": ["Here a carrier lies mainly on the film's atoms beyond the defect's first neighbours at charge +1 and 0, in a trap that the film has anyway or that the defect made."]}, {"charges": "0/−1", "above_valence_edge_in_hse06_ev": 1.32, "below_conduction_edge_in_hse06_ev": 3.3, "above_valence_edge_in_r2scan_ev": 0.27, "notes_on_hse06": ["Here a carrier lies mainly on the film's atoms beyond the defect's first neighbours at charge 0, in a trap that the film has anyway or that the defect made."]}, {"charges": "−1/−2", "above_valence_edge_in_hse06_ev": 1.69, "below_conduction_edge_in_hse06_ev": 2.93, "above_valence_edge_in_r2scan_ev": 1.49}, {"charges": "−2/−3", "above_valence_edge_in_hse06_ev": 2.84, "below_conduction_edge_in_hse06_ev": 1.78, "above_valence_edge_in_r2scan_ev": 2.16}, {"charges": "+1/−1", "above_valence_edge_in_hse06_ev": 1.52, "below_conduction_edge_in_hse06_ev": 3.1, "above_valence_edge_in_r2scan_ev": 0.62, "notes_on_hse06": ["Here a carrier lies mainly on the film's atoms beyond the defect's first neighbours at charge +1, in a trap that the film has anyway or that the defect made."]}], "vertical_levels": [{"from_charge": "−1", "to_charge": "0", "above_valence_edge_in_hse06_ev": -0.21, "below_conduction_edge_in_hse06_ev": 4.83, "notes_on_hse06": ["Here it lies within the valence band."]}, {"from_charge": "−1", "to_charge": "−2", "above_valence_edge_in_hse06_ev": 2.93, "below_conduction_edge_in_hse06_ev": 1.69}, {"from_charge": "−2", "to_charge": "−1", "above_valence_edge_in_hse06_ev": 0.35, "below_conduction_edge_in_hse06_ev": 4.26}, {"from_charge": "−2", "to_charge": "−3", "above_valence_edge_in_hse06_ev": 4.98, "below_conduction_edge_in_hse06_ev": -0.36, "notes_on_hse06": ["Here it lies within the conduction band."]}, {"from_charge": "−3", "to_charge": "−2", "above_valence_edge_in_hse06_ev": 1.51, "below_conduction_edge_in_hse06_ev": 3.11}], "u_by_charge_in_hse06_ev": {"−2": 1.15}, "states_in_hse06": [{"charge": "+1", "unpaired_electrons": 3, "carriers": "some trapped elsewhere in the film", "lowest_of_the_charges_tried_at_fermi_levels": "below 1.52 eV", "formation_energy_in_r2scan_ev": 5.36, "correction_included_in_hse06_ev": 0.31, "bonds_of_the_added_Ni": "O at 1.78, N at 1.87, O at 1.96 Å", "new_bonds_between_anions": ["N22–N29 at 1.34 Å"], "atoms_with_most_spin": [{"atom": "Ni110", "spin": 1.71}, {"atom": "N29", "spin": 0.47, "from_the_added_atom_angstrom": 3.2, "bonds": "N at 1.34, Hf at 2.06, Hf at 2.13 Å"}, {"atom": "N22", "spin": 0.36, "from_the_added_atom_angstrom": 4.5, "bonds": "N at 1.34, Si at 1.78, Hf at 2.30 Å"}], "trapped_pairs": [{"what": "two holes, in a new bond", "mainly_on": [{"atom": "N22", "from_the_added_atom_angstrom": 4.5, "bonds": "N at 1.34, Si at 1.78, Hf at 2.30 Å"}, {"atom": "N29", "from_the_added_atom_angstrom": 3.2, "bonds": "N at 1.34, Hf at 2.06, Hf at 2.13 Å"}]}], "other_minima": [{"uncorrected_energy_over_this_in_hse06_ev": 0.66, "unpaired_electrons": 1, "carriers": "on or beside the defect"}, {"uncorrected_energy_over_this_in_hse06_ev": 1.99, "unpaired_electrons": 1}, {"uncorrected_energy_over_this_in_hse06_ev": 2.01, "unpaired_electrons": 3}, {"uncorrected_energy_over_this_in_hse06_ev": 2.15, "unpaired_electrons": 1, "carriers": "on or beside the defect"}], "unpaired_electrons_tried_in_either_method": [1, 3, 5], "starts": {"HSE06": 8, "r²SCAN": 22}, "largest_force_ev_per_angstrom": 0.01, "relaxed_positions_of_atoms_that_moved_over_0.15_angstrom": {"Hf2": [6.03, 0.62, 11.84], "Hf9": [1.42, 7.38, 0.12], "Hf11": [7.07, 8.31, 8.4], "Hf16": [8.32, 0.18, 9.25], "Hf19": [10.23, 9.32, 11.09], "N22": [10.29, 0.26, 10.38], "N29": [8.94, 10.88, 10.42], "N33": [8.77, 2.29, 9.33], "N36": [6.15, 10.72, 0.75], "N37": [3.07, 1.55, 11.29], "O46": [7.6, 2.18, 0.62], "O48": [9.0, 8.0, 8.17], "O52": [9.21, 0.24, 2.07], "O64": [8.47, 5.07, 9.31], "O71": [8.68, 9.38, 0.84], "O75": [7.36, -1.36, 8.29], "O81": [-0.36, 7.88, 10.72], "O87": [0.71, 9.01, 1.19], "O88": [6.98, 7.9, 10.22], "O89": [8.28, -0.14, 5.87], "Si95": [10.08, 2.03, 10.34], "Si101": [7.92, 3.66, 8.73], "Ni110": [6.8, 8.88, 11.7]}}, {"charge": "0", "unpaired_electrons": 2, "carriers": "some trapped elsewhere in the film", "formation_energy_in_r2scan_ev": 6.33, "correction_included_in_hse06_ev": 0.1, "bonds_of_the_added_Ni": "O at 1.78, N at 1.87, O at 1.94 Å", "new_bonds_between_anions": ["N22–N29 at 1.47 Å"], "atoms_with_most_spin": [{"atom": "Ni110", "spin": 1.7}], "trapped_pairs": [{"what": "two holes, in a new bond", "mainly_on": [{"atom": "N22", "from_the_added_atom_angstrom": 4.6, "bonds": "N at 1.47, Si at 1.73, Hf at 2.18, Hf at 2.22 Å"}, {"atom": "N29", "from_the_added_atom_angstrom": 3.1, "bonds": "N at 1.47, Hf at 2.00, Hf at 2.05 Å"}]}], "other_minima": [{"uncorrected_energy_over_this_in_hse06_ev": 0.73, "unpaired_electrons": 2, "carriers": "on or beside the defect"}, {"uncorrected_energy_over_this_in_hse06_ev": 0.87, "unpaired_electrons": 2, "carriers": "on or beside the defect"}, {"uncorrected_energy_over_this_in_hse06_ev": 1.0, "unpaired_electrons": 4, "carriers": "on or beside the defect"}, {"uncorrected_energy_over_this_in_hse06_ev": 1.07, "unpaired_electrons": 0, "carriers": "on or beside the defect"}, {"uncorrected_energy_over_this_in_hse06_ev": 2.23, "unpaired_electrons": 4}], "unpaired_electrons_tried_in_either_method": [0, 2, 4], "starts": {"HSE06": 6, "r²SCAN": 31}, "largest_force_ev_per_angstrom": 0.038, "relaxed_positions_of_atoms_that_moved_over_0.15_angstrom": {"Hf2": [6.2, 0.58, 11.89], "Hf11": [7.06, 8.33, 8.39], "Hf16": [8.39, 0.13, 9.25], "Hf19": [10.18, 9.44, 11.06], "N22": [10.35, 0.24, 10.29], "N29": [8.85, 10.87, 10.48], "N36": [6.2, 10.66, 0.8], "N37": [3.02, 1.58, 11.28], "O43": [8.36, 2.98, 3.13], "O46": [7.72, 2.21, 0.71], "O48": [8.98, 7.98, 8.13], "O52": [9.12, 0.23, 2.19], "O64": [8.49, 5.04, 9.35], "O71": [8.67, 9.34, 0.89], "O75": [7.32, -1.35, 8.26], "O87": [0.66, 9.04, 1.19], "O88": [6.94, 7.87, 10.2], "Ni110": [6.83, 8.83, 11.69]}}, {"charge": "−1", "unpaired_electrons": 1, "carriers": "on or beside the defect", "lowest_of_the_charges_tried_at_fermi_levels": "above 1.52 eV and below 1.69 eV", "formation_energy_in_r2scan_ev": 6.6, "correction_included_in_hse06_ev": 0.07, "bonds_of_the_added_Ni": "O at 1.89, N at 1.90, N at 1.98, O at 2.07, N at 2.09 Å", "atoms_with_most_spin": [{"atom": "Ni110", "spin": 1.09}, {"atom": "N29", "spin": -0.17, "from_the_added_atom_angstrom": 1.9, "bonds": "Ni at 1.90, Hf at 2.12, Hf at 2.16, Hf at 2.23 Å"}], "other_minima": [{"uncorrected_energy_over_this_in_hse06_ev": 0.41, "unpaired_electrons": 3}, {"uncorrected_energy_over_this_in_hse06_ev": 0.36, "unpaired_electrons": 1}, {"uncorrected_energy_over_this_in_hse06_ev": 1.34, "unpaired_electrons": 1, "carriers": "some trapped elsewhere in the film"}, {"uncorrected_energy_over_this_in_hse06_ev": 2.78, "unpaired_electrons": 3, "carriers": "some trapped elsewhere in the film"}], "unpaired_electrons_tried_in_either_method": [1, 3], "starts": {"HSE06": 6, "r²SCAN": 24}, "largest_force_ev_per_angstrom": 0.045, "relaxed_positions_of_atoms_that_moved_over_0.15_angstrom": {"Hf1": [6.35, 11.13, 4.97], "Hf6": [9.9, 2.06, 2.35], "Hf7": [1.4, 0.12, 4.02], "Hf8": [2.96, 9.17, 4.85], "Hf11": [6.84, 7.85, 8.93], "Hf13": [9.95, 6.07, 8.94], "Hf16": [8.44, -0.09, 9.06], "Hf17": [5.84, 6.6, 4.77], "Hf18": [1.58, 6.51, 6.57], "Hf19": [9.85, 9.54, 10.83], "Hf20": [10.55, 9.32, 6.83], "N21": [5.92, 7.35, 6.63], "N22": [10.29, -0.02, 10.35], "N23": [6.55, -0.14, 10.12], "N29": [8.05, 9.5, 9.51], "N33": [8.82, 1.97, 9.42], "N35": [3.43, 7.68, 7.13], "N36": [6.16, 10.89, 0.95], "N37": [3.4, 1.44, 11.27], "O42": [2.95, 5.44, 7.75], "O43": [8.29, 2.99, 2.97], "O45": [4.92, 6.39, 1.72], "O46": [7.24, 2.41, 0.46], "O48": [8.44, 7.01, 8.18], "O51": [5.18, 9.12, 8.43], "O52": [8.96, 0.43, 2.06], "O53": [10.02, 10.13, 2.79], "O59": [8.29, 3.71, 7.3], "O64": [8.82, 4.64, 9.71], "O65": [6.05, 1.25, 5.07], "O66": [6.66, 4.57, 1.93], "O68": [7.14, 10.14, 3.27], "O69": [10.38, 1.84, 6.51], "O71": [8.44, 9.78, 0.62], "O72": [1.84, 9.72, 6.52], "O75": [7.19, -0.21, 7.42], "O76": [9.26, 10.97, 7.27], "O77": [1.09, 5.86, 10.14], "O78": [10.62, 10.91, 5.39], "O82": [4.49, 10.92, 3.23], "O88": [6.44, 7.99, 10.78], "O89": [8.7, 0.27, 5.28], "Si97": [7.69, 10.63, 1.84], "Si100": [9.97, 0.33, 6.22], "Si101": [8.11, 3.43, 8.92], "Si103": [4.44, 6.15, 7.23], "Si104": [4.72, 10.38, 1.72], "Ni110": [6.8, 9.84, 10.9]}}, {"charge": "−2", "unpaired_electrons": 2, "carriers": "on or beside the defect", "lowest_of_the_charges_tried_at_fermi_levels": "above 1.69 eV and below 2.84 eV", "formation_energy_in_r2scan_ev": 8.09, "correction_included_in_hse06_ev": 0.38, "bonds_of_the_added_Ni": "O at 1.84, O at 1.99, N at 2.06, N at 2.09 Å", "atoms_with_most_spin": [{"atom": "Ni110", "spin": 1.66}, {"atom": "O88", "spin": 0.1, "from_the_added_atom_angstrom": 1.8, "bonds": "Ni at 1.84, Hf at 1.88 Å"}], "unpaired_electrons_tried_in_either_method": [0, 2], "starts": {"HSE06": 1, "r²SCAN": 25}, "largest_force_ev_per_angstrom": 0.027, "relaxed_positions_of_atoms_that_moved_over_0.15_angstrom": {"Hf1": [6.36, 11.13, 5.03], "Hf3": [9.91, 3.71, 6.18], "Hf6": [9.91, 2.07, 2.34], "Hf7": [1.4, 0.12, 4.05], "Hf8": [2.98, 9.15, 4.84], "Hf10": [4.58, 1.38, 3.86], "Hf11": [6.92, 7.9, 8.81], "Hf13": [9.94, 6.06, 8.94], "Hf16": [8.38, -0.14, 9.15], "Hf18": [1.57, 6.51, 6.57], "Hf19": [9.76, 9.55, 10.82], "Hf20": [10.54, 9.33, 6.86], "N21": [5.92, 7.37, 6.65], "N22": [10.27, -0.02, 10.41], "N23": [6.43, 0.17, 9.99], "N29": [8.04, 9.5, 9.62], "N33": [8.82, 1.95, 9.4], "N34": [4.45, 7.75, 3.89], "N35": [3.43, 7.68, 7.14], "N36": [6.22, 10.87, 0.96], "O43": [8.32, 3.02, 3.0], "O45": [4.91, 6.41, 1.57], "O46": [7.27, 2.42, 0.51], "O47": [5.91, 4.97, 11.03], "O48": [8.52, 7.04, 8.06], "O49": [6.48, 3.4, 9.05], "O51": [5.15, 9.16, 8.45], "O52": [9.01, 0.43, 2.06], "O53": [10.04, 10.13, 2.84], "O59": [8.3, 3.65, 7.24], "O64": [8.78, 4.64, 9.64], "O65": [6.03, 1.24, 5.12], "O66": [6.6, 4.57, 1.99], "O68": [7.16, 10.18, 3.33], "O69": [10.46, 1.85, 6.53], "O71": [8.49, 9.65, 0.8], "O72": [1.82, 9.71, 6.51], "O75": [7.19, -0.36, 7.44], "O76": [9.27, 11.0, 7.34], "O77": [1.06, 5.85, 10.13], "O78": [10.59, 10.92, 5.42], "O82": [4.49, 10.93, 3.23], "O84": [9.63, 8.13, 5.57], "O88": [6.45, 7.49, 10.58], "O89": [8.69, 0.34, 5.36], "Si91": [7.04, 3.0, 2.01], "Si97": [7.72, 10.64, 1.89], "Si100": [9.97, 0.35, 6.29], "Si101": [8.1, 3.38, 8.86], "Si103": [4.42, 6.14, 7.24], "Si104": [4.75, 10.41, 1.72], "Si108": [5.37, 4.45, 9.58], "Ni110": [6.79, 9.17, 11.26]}}, {"charge": "−3", "unpaired_electrons": 1, "carriers": "on or beside the defect", "lowest_of_the_charges_tried_at_fermi_levels": "above 2.84 eV", "formation_energy_in_r2scan_ev": 10.24, "correction_included_in_hse06_ev": 0.79, "bonds_of_the_added_Ni": "O at 1.95, N at 2.00, N at 2.05 Å", "atoms_with_most_spin": [{"atom": "Ni110", "spin": 0.97}], "unpaired_electrons_tried_in_either_method": [1, 3], "starts": {"HSE06": 1, "r²SCAN": 23}, "largest_force_ev_per_angstrom": 0.027, "relaxed_positions_of_atoms_that_moved_over_0.15_angstrom": {"Hf1": [6.3, 11.03, 4.88], "Hf3": [9.59, 3.79, 6.25], "Hf4": [1.76, 4.15, 9.14], "Hf5": [2.22, 8.88, 8.6], "Hf7": [1.54, 0.04, 4.02], "Hf11": [7.2, 7.81, 8.31], "Hf13": [9.92, 5.83, 9.0], "Hf14": [1.46, 0.29, 9.64], "Hf15": [5.27, -0.4, 8.26], "Hf16": [8.33, -0.21, 8.91], "Hf17": [5.84, 6.65, 4.72], "Hf19": [9.12, 9.13, 10.47], "Hf20": [10.19, 9.42, 6.88], "N21": [6.18, 7.64, 6.37], "N22": [10.02, -0.25, 10.39], "N23": [6.44, -0.07, 9.93], "N26": [1.86, 9.72, 3.44], "N29": [8.55, 9.27, 8.31], "N30": [0.24, 4.9, 7.72], "N33": [8.66, 1.81, 9.47], "N35": [3.49, 7.65, 7.11], "N36": [6.21, 10.78, 0.85], "N37": [4.05, 1.72, 11.55], "N38": [-0.31, 3.03, 0.51], "N39": [10.14, 5.44, 4.95], "O43": [8.4, 3.07, 2.95], "O44": [2.56, 6.95, 2.04], "O45": [5.27, 6.64, 1.93], "O46": [7.39, 2.37, 0.49], "O47": [5.8, 5.49, 11.01], "O48": [8.4, 6.35, 7.89], "O49": [6.4, 3.52, 9.38], "O51": [5.34, 9.06, 8.4], "O52": [8.9, 0.3, 2.11], "O53": [10.16, 10.07, 2.79], "O54": [4.21, 8.91, 1.47], "O55": [5.89, 2.22, 2.44], "O58": [4.33, 4.44, 0.98], "O59": [8.06, 3.52, 7.41], "O64": [8.82, 4.43, 9.85], "O65": [6.1, 1.2, 5.09], "O66": [6.83, 4.67, 1.7], "O67": [2.09, 3.93, -0.09], "O69": [10.3, 2.01, 6.1], "O70": [0.4, 5.82, 1.12], "O71": [8.58, 9.55, 0.76], "O72": [1.58, 9.55, 6.6], "O73": [2.97, 10.7, 8.9], "O75": [7.13, -0.34, 7.28], "O76": [9.41, 11.43, 7.26], "O77": [1.05, 5.62, 10.17], "O78": [10.59, 10.92, 5.34], "O79": [0.46, 9.99, 8.97], "O81": [-0.49, 7.77, 10.56], "O82": [4.61, 11.03, 3.14], "O83": [0.77, 2.35, 9.71], "O84": [9.49, 8.12, 5.55], "O85": [0.6, 7.6, 7.95], "O86": [2.01, 0.37, -0.06], "O87": [0.69, 8.93, 1.12], "O88": [7.31, 8.13, 10.3], "O89": [8.67, 0.17, 5.19], "Si91": [7.15, 3.09, 1.92], "Si94": [5.62, 5.41, 0.96], "Si95": [9.97, 1.49, 10.5], "Si97": [7.68, 10.45, 1.76], "Si100": [9.98, 0.44, 6.03], "Si101": [8.0, 3.3, 9.04], "Si102": [0.82, 4.24, 0.91], "Si104": [4.77, 10.4, 1.65], "Si105": [3.59, 3.32, 11.38], "Si109": [3.2, 0.89, 0.85], "Ni110": [6.34, 9.8, 10.55]}}]}